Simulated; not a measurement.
{"formula": "Ba2LaNbO6", "space_group": "C2/m", "property": "point defect", "of": {"defect": "interstitial H"}, "method": {"name": "HSE06 supercell at one k-point, with the atoms held where r²SCAN left them after a search in PBEsol, and corrected for its size", "program": "VASP 6.6.1, with our DFT code for the band gap and the permittivities, and pydefect 0.10.1 for the correction", "known_error": "Hydrogen's levels were 0.09 eV from measured ones on average in eight semiconductors, though in wide gaps it came out deep where a shallow state is also seen."}, "notes": ["Charges from +1 to −1 were calculated, in a supercell of 60 atoms whose images lie 10.5 Å apart. There, at one mean-value k-point, away from Γ, VASP relaxed twelve defect structures with PBEsol, and then, with r²SCAN, the best at each charge that the defect held. A relaxation stops, often at its first step in the second functional, once it is predicted to gain under 4 meV more in the first or 8 meV in the second, and that gain is counted. One that runs out of steps may have up to 50 meV left. The size correction (after Kumagai and Oba) uses a static permittivity of 35 to 61 by axis.", "Only its likeliest places were calculated, so a lower one may have been missed. Only the nearest neighbours are listed, so longer bonds may be left out.", "In such a compound of Nb, HSE06's gap may be too wide as well as too narrow, and the levels' depths err with it.", "The remaining notes are on the crystal's structure and ground state.", "In a wide-gap oxide of Ti, V, Nb, Ta, Mo or W, the gap in r²SCAN is typically 0 to 15% below the measured edge of absorption, by our tests."], "structure": {"cell": {"a": 10.529, "b": 6.092, "c": 6.171, "beta": 125.13}, "sites": [["Ba", "4i", 0.2478, 0, 0.7407], ["La", "2a", 0, 0, 0], ["Nb", "2d", 0, 0.5, 0.5], ["O", "4i", 0.2738, 0, 0.2012], ["O", "8j", 0.0402, 0.2687, 0.3152]], "relaxed_in": "r²SCAN", "starting_structure": "a measured one from the Crystallography Open Database"}, "values": {"host_band_gap_eV": 4.58, "stable_charges": [1, -1], "transition_levels": [{"charges": "+1/-1", "above_valence_band_eV": 3.89, "below_conduction_band_eV": 0.69}]}, "ground_state": {"method": "r²SCAN", "program": "our DFT code", "energy_above_hull_meV_per_atom": 0, "magnetic_order": "none"}, "notes_on_the_results": {"notes": ["VASP then ran HSE06 on three of the defect's structures and on the perfect cell, with the atoms held. Those are the states that were stable in r²SCAN or might become so, and the hybrid hasn't tested any other charge. The valence-band top is the perfect cell's highest level, moved by r²SCAN's step from its k-point to the true top, and the gap of 4.6 eV is HSE06's by our DFT code.", "As the Fermi level rises through the gap, the defect's charge goes from +1 to −1. (+1/−1) lies 3.89 eV above the valence-band top and 0.69 eV below the conduction-band bottom. It takes more than one electron at once (negative U), and there the charge 0 lies 0.44 eV higher.", "Counting from the valence-band top, the study from r²SCAN's energies, in the same gap, has (+1/−1) at 3.77 eV.", "At a charge of +1, it has 1 O at 0.97 Å. At a charge of −1, it has 1 Nb at 2.01 Å, 2 O at 2.21 to 2.25 Å, 1 La at 2.47 Å and 2 Ba at 2.57 Å, and one O atom has moved 0.7 Å away from it."]}, "run_times": {"this_property": ["Our DFT code, r²SCAN single point (10 atoms, 60 k-points): 10 s on 4 vCPUs (Intel Xeon).", "Our DFT code, HSE06 single point with band energies (10 atoms, 3×3×3 k-mesh, bands at 6 k-points): 24 s on 16 vCPUs (AMD EPYC).", "Our DFT code, r²SCAN single point with band energies (10 atoms, 5×5×5 k-mesh, bands at 4 k-points): 19 s on 4 vCPUs (Intel Xeon).", "Our DFT code, r²SCAN DFPT Γ-point phonons, permittivity and Born charges with their ground state (10 atoms, 60 k-points, further k-points of its own for the field's response): 18 s on 16 vCPUs (AMD EPYC).", "pydefect, finite-size charge corrections, 20 runs: 2 to 3 s each on 4 vCPUs, summing to 45 s.", "Its runs, timed or not, include those on the perfect crystal, and the semilocal search for the defect's structures."]}}